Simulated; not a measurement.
{"formula": "Sc(NO3)3·5H2O", "space_group": "P-1", "property": "orbital make-up of the electronic states", "method": {"name": "r²SCAN+rVV10, with Löwdin's projections of the states", "program": "our DFT code", "known_error": "In our tests on 61 crystals, our DFT code and VASP agreed within 0.05 eV on a centre and 1 point on a share nine times in ten, but another choice of orbitals often changes a share by 10 to 60% of itself, and typically moves a centre by 0.1 eV, or by 0.3 for an early metal's d and 0.7 for a metal's p."}, "notes": ["Our DFT code projects the states on free atoms' orbitals, made orthogonal by Löwdin's method, and our own script averages over energy, so counts and shares are approximate.", "A shell's centre is the mean energy of the middle 80% of its filled states, over all its element's atoms, and its marks are the means around their 10% and 90% points. Its count includes its share of the bonds, so a formally empty shell has one too.", "What a shell has below the lowest energy that is counted, as in the 2s bands of N, O and F, is left out, so its count can be short.", "Energies are from the valence-band top, and states are counted down to −12 eV. A shell may have gaps between its marks, so its centre is a mean and needn't be a level. Weight in a distant band can pull a mark far out, and the centre too.", "The shares of the highest filled and the lowest empty state are means over any states that are degenerate with them. Those within 0.3 eV can differ, since a flatter band nearby can outweigh that state.", "The rest of the states lies in shells that aren't named, such as most elements' outer s, or in no orbital, as between the atoms. Most metals' empty p shells aren't projected on, so their neighbours' counts and shares take in part of that weight.", "The d shell of Sc is wide enough to take in part of the neighbours' states, so its weight in the filled states can be too high.", "The remaining notes are on the crystal's structure and ground state.", "In a crystal of molecules, the gap in r²SCAN+rVV10 was typically 35 to 45% narrower than by G₀W₀ in our tests."], "structure": {"cell": {"a": 7.963, "b": 8.459, "c": 9.187, "alpha": 85.54, "beta": 70.12, "gamma": 66.71}, "sites": [["Sc", "2i", 0.1735, 0.1996, 0.2237], ["N", "2i", 0.1671, 0.0539, 0.9747], ["N", "2i", 0.3965, 0.9241, 0.3414], ["N", "2i", 0.4716, 0.4966, 0.7743], ["H", "2i", -0.0091, 0.5706, 0.2393], ["H", "2i", 0.06, 0.157, 0.7434], ["H", "2i", 0.1111, 0.5157, 0.8342], ["H", "2i", 0.1213, 0.7119, 0.2973], ["H", "2i", 0.1388, 0.8657, 0.5616], ["H", "2i", 0.149, 0.2947, 0.5116], ["H", "2i", 0.2366, 0.7191, 0.6587], ["H", "2i", 0.3148, 0.3514, 0.3915], ["H", "2i", 0.3564, 0.3715, 0.0033], ["H", "2i", 0.5276, 0.2033, 0.0228], ["O", "2i", 0.0015, 0.4618, 0.1969], ["O", "2i", 0.0169, 0.2555, 0.683], ["O", "2i", 0.093, 0.2141, 0.0035], ["O", "2i", 0.1115, 0.791, 0.6452], ["O", "2i", 0.1692, 0.9846, 0.8625], ["O", "2i", 0.2097, 0.9832, 0.3946], ["O", "2i", 0.2048, 0.3204, 0.4034], ["O", "2i", 0.2421, 0.9657, 0.0734], ["O", "2i", 0.3096, 0.5157, 0.8757], ["O", "2i", 0.3784, 0.6166, 0.2126], ["O", "2i", 0.3913, 0.2782, 0.0735], ["O", "2i", 0.4647, -0.0017, 0.2258], ["O", "2i", 0.4758, 0.5937, 0.6642], ["O", "2i", 0.496, 0.8082, 0.3996]], "relaxed_in": "r²SCAN+rVV10", "starting_structure": "a measured one from the Crystallography Open Database"}, "values": {"filled_shells": {"Sc 3d": {"electrons_per_atom": 1.1, "centre_eV": -3.55, "lower_mark_eV": -7.6, "upper_mark_eV": -1.0}, "N 2p": {"electrons_per_atom": 1.8, "centre_eV": -7.74, "lower_mark_eV": -8.4, "upper_mark_eV": -6.9}, "H 1s": {"electrons_per_atom": 0.4, "centre_eV": -7.06, "lower_mark_eV": -8.8, "upper_mark_eV": -4.3}, "O 2p": {"electrons_per_atom": 4.7, "centre_eV": -3.46, "lower_mark_eV": -8.0, "upper_mark_eV": -0.9}}, "shares_within_0.3_eV_of_the_valence_band_top_percent": {"O 2p": 99, "the rest": 1}, "shares_within_0.3_eV_of_the_conduction_band_bottom_percent": {"O 2p": 52, "N 2p": 37, "Sc 3d": 7, "H 1s": 1, "the rest": 3}, "shares_of_the_highest_filled_state_percent": {"O 2p": 99, "the rest": 1}, "shares_of_the_lowest_empty_state_percent": {"O 2p": 52, "N 2p": 36, "Sc 3d": 8, "H 1s": 1, "the rest": 3}}, "ground_state": {"method": "r²SCAN+rVV10", "program": "our DFT code", "energy_above_hull_meV_per_atom": 0, "magnetic_order": "none"}, "notes_on_the_results": {"notes": ["The remaining notes are on the crystal's structure and ground state.", "Its volume ends 6% smaller than in the measured structure from which it began. The calculation leaves out thermal and zero-point expansion."]}, "run_times": {"this_property": ["Our DFT code, r²SCAN+rVV10 single point with density of states (56 atoms, 48 k-points, 392-point k-mesh for the density of states): 2.9 min on 16 vCPUs (AMD EPYC)."]}}